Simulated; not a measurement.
{"formula": "C4H6S4", "space_group": "P2_1/c", "property": "Bader charges", "method": {"name": "r²SCAN+rVV10, with Bader's analysis of the density", "program": "our DFT code", "known_error": "In our tests on over 100 crystals, our DFT code's and VASP's mean charges of an element differed by 0.01 e in the median, and by about 0.3 e at most, in perchlorates, where our DFT code's match a calculation with all the electrons."}, "notes": ["Sites are numbered by element in the order of the structure's list, and are given only where an element's atoms differ by 0.05 e or more.", "A Bader charge is not an oxidation state: in a salt it's usually smaller, and in an alloy it also counts how the atoms share the space.", "Our own script averages the atoms' charges, and gives any maximum of the density on a bond between two like atoms of a non-metal or metalloid to those atoms."], "caution": "The crystal's structure or ground state is in some doubt; see the notes after the results.", "values": {"mean_charges_e": {"C": -0.36, "H": 0.08, "S": 0.24}, "charges_of_unlike_sites_e": {"C1": -0.17, "C2": -0.55}, "mean_basin_volumes_Å3": {"C": 10.1, "H": 5.7, "S": 25.0}}, "structure": {"cell": {"a": 3.839, "b": 11.482, "c": 8.026, "beta": 98.48}, "sites": [["C", "4e", 0.0463, 0.1251, 0.1472], ["C", "4e", 0.419, 0.0061, 0.4096], ["H", "4e", 0.0979, 0.7058, 0.386], ["H", "4e", 0.1273, 0.5498, 0.3741], ["H", "4e", 0.2611, 0.1167, 0.073], ["S", "4e", 0.212, 0.1383, 0.3668], ["S", "4e", 0.4402, 0.5988, 0.7712]], "relaxed_in": "r²SCAN+rVV10", "starting_structure": "a measured one from the Crystallography Open Database"}, "ground_state": {"method": "r²SCAN+rVV10", "program": "our DFT code", "energy_above_hull_meV_per_atom": 152, "magnetic_order": "none"}, "notes_on_the_results": {"notes": ["The remaining notes are on the crystal's structure and ground state.", "Its volume ends 7% smaller than in the measured structure from which it began. The calculation leaves out thermal and zero-point expansion.", "In our tests on crystals of molecules, so narrow a gap in r²SCAN+rVV10 was typically 25 to 40% narrower than HSE06's, which may itself be too narrow."]}, "run_times": {"this_property": ["Our DFT code, r²SCAN+rVV10 single point with Bader charges (28 atoms, 120 k-points): 16 s on 16 vCPUs (AMD EPYC)."]}}